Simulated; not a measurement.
{"formula": "Pb2ZrTiO6", "space_group": "R3", "property": "band gap", "method": {"name": "HSE06, without phonons or spin–orbit coupling, but for the values that name the coupling", "program": "dft", "known_error": "In our tests on 25 oxides of early transition metals to which it gave 2 to 4 eV, HSE06 missed the measured gap, mostly an edge of absorption, by 0.4 eV on average, and was usually too wide."}, "notes": ["The change that spin–orbit coupling makes to the gap is from HSE06 made self-consistent with it.", "HSE06's band edges weren't searched for again with the coupling, so its gap with that may really be narrower."], "caution": "The crystal's structure or ground state is in some doubt; see the notes after the results.", "structure": {"cell": {"a": 11.489, "c": 14.283}, "sites": [["Pb", "3a", 0, 0, 0], ["Pb", "3a", 0, 0, 0.4888], ["Pb", "9b", 0.0087, 0.5078, 0.9918], ["Pb", "9b", 0.1698, 0.3414, 0.8315], ["Zr", "3a", 0, 0, 0.7219], ["Zr", "9b", 0.1678, 0.3362, 0.5589], ["Ti", "3a", 0, 0, 0.2319], ["Ti", "9b", 0.0055, 0.5021, 0.7296], ["O", "9b", 0.0007, 0.7411, 0.4532], ["O", "9b", 0.0092, 0.2655, 0.9656], ["O", "9b", 0.0145, 0.7642, 0.9597], ["O", "9b", 0.0551, 0.8973, 0.6224], ["O", "9b", 0.0784, 0.1643, 0.1261], ["O", "9b", 0.0984, 0.4255, 0.1273], ["O", "9b", 0.164, 0.0874, 0.2912], ["O", "9b", 0.1784, 0.0735, 0.7905]], "relaxed_in": "r²SCAN", "starting_structure": "a calculated one from the Open Quantum Materials Database"}, "values": {"band_gap_eV": 3.91, "gap_type": "direct", "valence_top_at": "Γ", "conduction_bottom_at": "Γ", "least_direct_gap_eV": 3.91, "band_gap_with_spin_orbit_eV": 3.67, "least_direct_gap_with_spin_orbit_eV": 3.67}, "ground_state": {"method": "r²SCAN", "program": "dft", "energy_above_hull_meV_per_atom": 32, "band_gap_eV": 3.1, "band_gap_with_spin_orbit_eV": 2.98, "magnetic_order": "none"}, "notes_on_the_results": {"notes": ["The remaining notes are on the crystal's structure and ground state.", "Another structure of this formula, one from the Materials Project in space group P4mm, lies 10 meV per atom below the crystal.", "The ground state's band edges weren't searched for again with spin–orbit coupling, so its gap with that may be too wide."]}, "run_times": {"this_property": ["HSE06 single point with band energies (40 atoms, 3×3×3 k-mesh, bands at 4 k-points): 1.7 min on 32 vCPUs (AMD EPYC).", "HSE06 single point (40 atoms, 2×2×2 k-mesh): 18 s on 16 vCPUs (AMD EPYC).", "HSE06+SOC single point (40 atoms, 2×2×2 k-mesh): 90 s on 32 vCPUs (AMD EPYC).", "Together these used 1.8 vCPU-hours."]}}